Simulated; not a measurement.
{"material": "TaNi₂ on GaN(0001)", "family": "contacts to nitride semiconductors", "design": {"semiconductor": "GaN", "face": "(0001)", "contact": "TaNi2"}, "name": "TaNi₂ on GaN(0001)", "semiconductor": "GaN", "semiconductor_face": "(0001)", "contact": "TaNi2", "contact_structure": "relaxed from COD 1522278", "contact_space_group": "I4/mmm", "spin": "none, so any magnetic order is left out", "terminating_element": null, "segregated_element": null, "method": "Periodic cells of alternating semiconductor and contact, each with two interfaces and its own orientation of the contact, which takes the strain. The learned potential PET-MAD chose each cell's endings and arrangement. Our DFT code then relaxed all but the semiconductor's middle in r²SCAN (PAW, 480 eV). A barrier joins r²SCAN's Fermi level to the bulk's HSE06 band edges through the electrostatic potential in that middle, with spin–orbit coupling in the valence edge. It is the named face's, and the interface energy is the mean of that face's and the opposite one's. The interface energy is against the bulk semiconductor and the strained contact, whose strain energy is the learned potential's, at the chemical potentials given, which are in the middle of any range that is left free, and against the pure element for any added atoms. That with no reservoir has each cell at the potentials that favour it least, of those that the two crystals allow. A relaxation has settled once its forces are under 0.12 eV/Å and the next step promises under 0.03 eV, or once they are under 0.35 eV/Å and two steps have gained under 0.03 eV.", "check_against_measurements": {"summary": "This method failed its comparison with measurements on such contacts. Against published electron barriers of 13 contacts on GaN and AlN, it was 1.16 eV off (root mean square), though studies of n-type and p-type layers differ by more than that among themselves. Within one study, the difference between two contacts was 1.00 eV off, which is worse than the 0.42 eV of predicting none. AlGaN₂, BN, most compounds and interface energies are unchecked. That comparison came before the search was made to favour stoichiometric faces, and a rerun of most of its cases was still worse than predicting none. The calculated gaps of GaN and AlN are 3.15 and 5.61 eV, against a measured 3.43 (Liu et al., MRS Proceedings) and 6.02 (Physical Review B 82, 075208, 2010). So these values are this method's, and aren't known to be a real contact's.", "properties": {}}, "notes": ["with one cell, the barrier is that of the arrangement found, and another search could give a different one", "on this polar face the barrier is rough, as the potential's slope in the semiconductor's middle is followed in a straight line to the face", "every interface is clean and at 0 K; the search lets the outer 3 to 4 Å of each crystal mix, which for a reactive metal can take up most or all of the contact, as that may be only 11 Å thick", "the search is short and can miss the lowest arrangement, and the barriers have no image lowering or band bending", "the k-mesh is shifted to leave out the zone's centre, so states at a band's very edge aren't sampled; a negative barrier means that the Fermi level lies in the band, and its size is rough", "VASP supplied the band edges' small steps from the k-mesh to the true extrema, and the spin–orbit shift", "in choosing the cells, any more or less N than a stoichiometric face has was priced at whichever end of the semiconductor's range of chemical potentials favours it least", "the search could add or remove outer atoms, so the element that meets the contact needn't be the one that usually ends this face"], "caution": "Some of these results are doubtful; see the notes after them.", "electron_barrier_eV": 0.89, "hole_barrier_eV": 2.27, "hse06_band_gap_eV": 3.15, "interface_energy_J_per_m2": 1.09, "interface_energy_with_no_reservoir_J_per_m2": 1.87, "values_are": "means over the cells", "cells_without_a_result": 0, "barrier_standard_error_eV": 0.27, "barrier_standard_error_is": "from the 0.27 eV by which such a contact's cells usually scatter", "chemical_potentials_against_the_elements_eV": {"Ga": -0.65, "N": -0.65, "Ta": -0.48, "Ni": -0.24}, "cells": [{"contact_face": "(101)", "contact_strains_percent": [-5.4, -6.5], "area_angstrom2": 70.4, "formula": "Ga65N71Ni50Ta31", "electron_barrier_eV": 0.89, "hole_barrier_eV": 2.27, "interface_energy_J_per_m2": 1.09, "rough_electron_barrier_at_the_opposite_face_eV": 0.71, "k_mesh": [4, 4, 1], "largest_force_eV_per_angstrom": 0.102, "relaxation_settled": true, "thickest_mixed_layer_angstrom": 0.4, "contact_atoms": 81, "contact_atoms_over_3.6_angstrom_from_the_semiconductors": 53, "structure_from_the_learned_potential": {"lattice_angstrom": [[-1.594, 8.284, 0.0], [-7.971, -2.761, 0.0], [3.094, -0.642, 37.056]], "species": ["Ni", "Ni", "Ni", "Ni", "Ni", "Ni", "Ni", "Ni", "Ni", "Ni", "Ni", "Ni", "Ta", "Ta", "Ta", "Ta", "Ta", "Ta", "Ni", "Ni", "N", "N", "N", "N", "N", "N", "N", "N", "Ga", "Ga", "Ga", "Ga", "Ga", "Ga", "Ga", "Ga", "N", "N", "N", "N", "N", "N", "N", "N", "Ga", "Ga", "Ga", "Ga", "Ga", "Ga", "Ga", "Ga", "N", "N", "N", "N", "N", "N", "N", "N", "Ga", "Ga", "Ga", "Ga", "Ga", "Ga", "Ga", "Ga", "N", "N", "N", "N", "N", "N", "N", "N", "Ga", "Ga", "Ga", "Ga", "Ga", "Ga", "Ga", "Ga", "N", "N", "N", "N", "N", "N", "N", "N", "Ga", "Ga", "Ga", "Ga", "Ga", "Ga", "Ga", "Ga", "N", "N", "N", "N", "N", "N", "N", "N", "Ga", "Ga", "Ga", "Ga", "Ga", "Ga", "Ga", "Ga", "N", "N", "N", "N", "N", "N", "N", "N", "Ga", "Ga", "Ga", "Ga", "Ga", "Ga", "Ga", "Ga", "Ga", "N", "Ga", "N", "N", "N", "Ga", "N", "N", "Ga", "Ga", "Ga", "Ga", "N", "Ga", "N", "N", "N", "N", "N", "N", "N", "Ta", "Ga", "N", "Ta", "Ta", "Ta", "Ta", "Ta", "Ta", "Ni", "Ni", "Ni", "Ni", "Ni", "Ni", "Ni", "Ni", "Ni", "Ni", "Ni", "Ni", "Ta", "Ta", "Ta", "Ta", "Ta", "Ta", "Ni", "Ni", "Ni", "Ni", "Ni", "Ni", "Ni", "Ni", "Ni", "Ni", "Ni", "Ni", "Ta", "Ta", "Ta", "Ta", "Ta", "Ta", "Ni", "Ni", "Ni", "Ni", "Ni", "Ni", "Ni", "Ni", "Ni", "Ni", "Ni", "Ni", "Ta", "Ta", "Ta", "Ta", "Ta", "Ta"], "cartesian_positions_angstrom": [[-7.418, 0.026, -15.062], [-2.454, 3.184, -14.659], [-4.865, -0.358, -15.346], [-8.121, 4.146, -14.968], [-3.014, 7.265, -14.778], [-5.252, 3.876, -14.689], [-6.928, 2.204, -13.982], [-1.636, 5.376, -13.917], [-1.031, 1.257, -13.955], [-5.202, 6.321, -14.014], [-4.361, 1.729, -14.169], [-6.316, -1.875, -13.965], [-3.009, 0.097, -12.908], [-5.977, 0.212, -12.851], [-9.5, 4.993, -12.736], [-0.858, 3.313, -12.762], [-6.564, 4.826, -12.678], [-3.587, 5.014, -12.743], [-4.96, 3.0, -12.377], [-8.13, 3.004, -12.172], [-1.524, 2.817, -10.819], [-3.159, 0.02, -10.842], [-6.339, 0.012, -10.804], [-3.249, 5.487, -10.738], [-1.61, 8.256, -10.716], [-6.399, 5.493, -10.703], [-4.768, 2.757, -10.54], [-7.974, 2.76, -10.37], [-3.13, 1.872, -10.121], [-7.938, -0.928, -10.116], [-4.753, -0.932, -10.125], [-3.212, 7.34, -10.078], [-1.633, 4.606, -9.997], [-7.99, 4.624, -9.944], [-6.352, 1.821, -9.993], [-4.822, 4.584, -9.964], [-7.962, -0.92, -8.168], [-4.769, -0.917, -8.175], [-3.152, 1.834, -8.159], [-3.194, 7.356, -8.148], [-1.625, 4.596, -8.072], [-4.791, 4.614, -8.054], [-7.975, 4.632, -8.034], [-6.36, 1.819, -8.058], [-3.187, 0.007, -7.48], [-4.757, 2.747, -7.456], [-7.969, 2.756, -7.452], [-0.02, 0.015, -7.45], [-1.583, 2.752, -7.458], [-6.368, -0.017, -7.462], [-6.376, 5.548, -7.425], [-3.196, 5.532, -7.423], [-6.372, -0.013, -5.523], [-7.967, 2.76, -5.509], [-3.193, 0.002, -5.532], [-4.772, 2.757, -5.515], [-6.377, 5.529, -5.498], [-0.013, 0.007, -5.514], [-1.586, 2.758, -5.519], [-3.189, 5.529, -5.496], [-7.967, -0.919, -4.858], [-1.589, 4.603, -4.862], [-4.78, -0.917, -4.856], [-6.372, 1.837, -4.869], [-7.977, 4.603, -4.865], [-3.195, 7.369, -4.858], [-3.182, 1.841, -4.863], [-4.782, 4.599, -4.859], [-7.971, -0.92, -2.917], [-1.594, 4.602, -2.917], [-4.783, -0.92, -2.917], [-6.377, 1.841, -2.917], [-7.971, 4.602, -2.917], [-3.188, 7.363, -2.917], [-3.188, 1.841, -2.917], [-4.783, 4.602, -2.917], [-6.377, 0.0, -2.277], [-7.971, 2.761, -2.277], [-3.188, 0.0, -2.277], [-4.783, 2.761, -2.277], [-6.377, 5.522, -2.277], [0.0, 0.0, -2.277], [-1.594, 2.761, -2.277], [-3.188, 5.522, -2.277], [-6.377, 0.0, -0.32], [-7.971, 2.761, -0.32], [-3.188, 0.0, -0.32], [-4.783, 2.761, -0.32], [-6.377, 5.522, -0.32], [0.0, 0.0, -0.32], [-1.594, 2.761, -0.32], [-3.188, 5.522, -0.32], [-7.971, -0.92, 0.32], [-1.594, 4.602, 0.32], [-4.783, -0.92, 0.32], [-6.377, 1.841, 0.32], [-7.971, 4.602, 0.32], [-3.188, 7.363, 0.32], [-3.188, 1.841, 0.32], [-4.783, 4.602, 0.32], [-7.971, -0.92, 2.277], [-1.594, 4.602, 2.277], [-4.783, -0.92, 2.277], [-6.377, 1.841, 2.277], [-7.971, 4.602, 2.277], [-3.188, 7.363, 2.277], [-3.188, 1.841, 2.277], [-4.783, 4.602, 2.277], [-6.377, 0.0, 2.917], [-7.971, 2.761, 2.917], [-3.188, 0.0, 2.917], [-4.783, 2.761, 2.917], [-6.377, 5.522, 2.917], [0.0, 0.0, 2.917], [-1.594, 2.761, 2.917], [-3.188, 5.522, 2.917], [-6.361, 0.006, 4.899], [-7.979, 2.777, 4.888], [-3.196, -0.055, 4.88], [-4.772, 2.755, 4.867], [-6.395, 5.517, 4.901], [-0.004, 0.02, 4.903], [-1.594, 2.748, 4.859], [-3.201, 5.54, 4.883], [-7.968, -0.892, 5.523], [-1.614, 4.592, 5.456], [-4.786, -0.944, 5.551], [-6.367, 1.851, 5.473], [-7.991, 4.612, 5.533], [-3.172, 7.373, 5.552], [-3.178, 1.796, 5.435], [-4.788, 4.605, 5.485], [-6.376, 5.419, 8.172], [-4.787, 4.608, 7.43], [-3.206, 5.528, 8.075], [-4.773, -0.997, 7.575], [-1.652, 4.578, 7.402], [-8.008, 4.577, 7.548], [-8.015, 2.676, 7.984], [-3.129, 7.401, 7.575], [-7.961, -0.819, 7.496], [-6.303, 0.061, 8.125], [-1.544, 8.406, 8.168], [-3.181, -0.008, 8.119], [-1.672, 2.758, 8.104], [-6.334, 1.87, 7.424], [-4.693, 2.762, 8.046], [-3.183, 1.771, 7.352], [-0.014, 4.849, 9.892], [-3.015, 0.09, 10.058], [-3.336, 5.116, 9.995], [-5.851, 0.614, 10.035], [0.319, 0.998, 10.064], [-6.423, 4.849, 10.112], [-6.153, 2.682, 10.48], [-3.23, 2.887, 10.242], [-1.689, 7.032, 10.864], [-1.588, 5.025, 10.999], [-7.436, -0.101, 11.058], [-2.998, 8.591, 11.112], [-7.96, 5.203, 11.394], [-4.774, 5.093, 11.321], [-4.416, 0.465, 11.452], [-1.686, 2.726, 12.19], [-4.249, 2.883, 12.443], [-6.827, 2.981, 12.792], [-4.779, 7.033, 12.747], [-5.938, -1.058, 12.792], [-2.262, 6.79, 12.682], [-1.879, 9.108, 13.383], [-3.621, 5.048, 13.658], [-2.824, 0.981, 13.533], [-1.023, 4.818, 13.443], [-6.225, 5.353, 13.598], [-5.398, 1.247, 13.778], [-7.565, 0.183, 14.334], [-8.375, 4.324, 14.416], [-5.277, 3.487, 14.811], [-2.426, 3.139, 14.678], [-3.247, 7.354, 14.836], [-4.505, -0.698, 14.863], [-1.99, 5.411, 15.716], [-1.196, 1.287, 15.728], [-4.761, 5.681, 15.949], [-3.93, 1.528, 15.895], [-8.233, 6.504, 15.52], [-7.367, 2.353, 15.479], [-1.608, 7.638, 16.82], [-0.786, 3.497, 16.748], [-4.338, 7.967, 17.04], [-3.503, 3.821, 16.925], [-6.135, 0.441, 16.537], [-6.929, 4.594, 16.534], [-2.452, 1.923, 17.958], [-3.238, 6.04, 17.998], [-5.565, 2.588, 17.647], [-6.4, 6.732, 17.708], [-0.397, 5.704, 17.82], [0.366, 1.572, 17.865], [-1.89, 4.089, 19.033], [-2.734, 8.25, 19.118], [-5.295, 4.808, 18.658], [-4.529, 0.667, 18.705], [-7.974, 5.15, 18.898], [-7.163, 1.013, 18.886], [-1.51, 6.346, 20.103], [-0.687, 2.237, 20.171], [-4.856, 7.08, 19.714], [-4.103, 2.921, 19.698], [-6.011, -0.929, 20.01], [-6.774, 3.23, 19.955], [-2.743, 1.072, 20.843], [-3.445, 4.974, 20.902], [-5.579, 1.275, 20.966], [-6.298, 5.418, 20.942], [-0.436, 4.473, 21.158], [-1.241, 8.556, 21.161]]}, "structure_relaxed_in_r2scan": {"lattice_angstrom": [[-1.594, 8.284, 0.0], [-7.971, -2.761, 0.0], [3.023, -0.641, 37.012]], "species": ["Ni", "Ni", "Ni", "Ni", "Ni", "Ni", "Ni", "Ni", "Ni", "Ni", "Ni", "Ni", "Ta", "Ta", "Ta", "Ta", "Ta", "Ta", "Ni", "Ni", "N", "N", "N", "N", "N", "N", "N", "N", "Ga", "Ga", "Ga", "Ga", "Ga", "Ga", "Ga", "Ga", "N", "N", "N", "N", "N", "N", "N", "N", "Ga", "Ga", "Ga", "Ga", "Ga", "Ga", "Ga", "Ga", "N", "N", "N", "N", "N", "N", "N", "N", "Ga", "Ga", "Ga", "Ga", "Ga", "Ga", "Ga", "Ga", "N", "N", "N", "N", "N", "N", "N", "N", "Ga", "Ga", "Ga", "Ga", "Ga", "Ga", "Ga", "Ga", "N", "N", "N", "N", "N", "N", "N", "N", "Ga", "Ga", "Ga", "Ga", "Ga", "Ga", "Ga", "Ga", "N", "N", "N", "N", "N", "N", "N", "N", "Ga", "Ga", "Ga", "Ga", "Ga", "Ga", "Ga", "Ga", "N", "N", "N", "N", "N", "N", "N", "N", "Ga", "Ga", "Ga", "Ga", "Ga", "Ga", "Ga", "Ga", "Ga", "N", "Ga", "N", "N", "N", "Ga", "N", "N", "Ga", "Ga", "Ga", "Ga", "N", "Ga", "N", "N", "N", "N", "N", "N", "N", "Ta", "Ga", "N", "Ta", "Ta", "Ta", "Ta", "Ta", "Ta", "Ni", "Ni", "Ni", "Ni", "Ni", "Ni", "Ni", "Ni", "Ni", "Ni", "Ni", "Ni", "Ta", "Ta", "Ta", "Ta", "Ta", "Ta", "Ni", "Ni", "Ni", "Ni", "Ni", "Ni", "Ni", "Ni", "Ni", "Ni", "Ni", "Ni", "Ta", "Ta", "Ta", "Ta", "Ta", "Ta", "Ni", "Ni", "Ni", "Ni", "Ni", "Ni", "Ni", "Ni", "Ni", "Ni", "Ni", "Ni", "Ta", "Ta", "Ta", "Ta", "Ta", "Ta"], "cartesian_positions_angstrom": [[-7.434, 0.057, -15.043], [-2.304, 3.257, -14.829], [-4.699, -0.308, -15.157], [-8.077, 4.227, -14.912], [-3.042, 7.338, -14.811], [-5.311, 3.91, -14.796], [-6.918, 2.244, -14.025], [-1.703, 5.483, -13.969], [-1.122, 1.298, -13.944], [-5.071, 6.256, -14.003], [-4.178, 1.898, -14.119], [-6.277, -1.802, -13.936], [-3.081, 0.097, -12.933], [-6.032, 0.295, -12.79], [-9.477, 5.074, -12.786], [-0.893, 3.365, -12.762], [-6.541, 4.898, -12.676], [-3.57, 4.774, -12.76], [-5.189, 2.915, -12.316], [-8.111, 3.04, -12.236], [-1.524, 2.817, -10.81], [-3.153, 0.004, -10.83], [-6.343, 0.008, -10.754], [-3.267, 5.432, -10.766], [-1.614, 8.234, -10.725], [-6.407, 5.488, -10.672], [-4.78, 2.742, -10.497], [-7.994, 2.756, -10.399], [-3.13, 1.857, -10.138], [-7.951, -0.948, -10.134], [-4.748, -0.935, -10.129], [-3.214, 7.3, -10.121], [-1.641, 4.606, -10.008], [-8.0, 4.609, -9.968], [-6.382, 1.822, -9.978], [-4.831, 4.576, -9.968], [-7.967, -0.93, -8.155], [-4.772, -0.924, -8.152], [-3.156, 1.825, -8.146], [-3.195, 7.338, -8.151], [-1.627, 4.588, -8.06], [-4.796, 4.605, -8.034], [-7.98, 4.619, -8.029], [-6.375, 1.814, -8.031], [-3.184, -0.005, -7.496], [-4.761, 2.737, -7.468], [-7.98, 2.752, -7.455], [-0.025, 0.002, -7.47], [-1.586, 2.742, -7.469], [-6.373, -0.028, -7.468], [-6.384, 5.538, -7.435], [-3.201, 5.522, -7.432], [-6.376, -0.017, -5.511], [-7.973, 2.757, -5.498], [-3.19, -0.004, -5.531], [-4.773, 2.752, -5.508], [-6.379, 5.526, -5.49], [-0.016, -0.0, -5.514], [-1.59, 2.753, -5.512], [-3.19, 5.526, -5.49], [-7.971, -0.926, -4.867], [-1.593, 4.596, -4.869], [-4.78, -0.92, -4.866], [-6.374, 1.833, -4.879], [-7.979, 4.601, -4.874], [-3.196, 7.365, -4.866], [-3.184, 1.834, -4.872], [-4.784, 4.595, -4.869], [-7.971, -0.92, -2.917], [-1.594, 4.602, -2.917], [-4.783, -0.92, -2.917], [-6.377, 1.841, -2.917], [-7.971, 4.602, -2.917], [-3.188, 7.363, -2.917], [-3.188, 1.841, -2.917], [-4.783, 4.602, -2.917], [-6.377, 0.0, -2.277], [-7.971, 2.761, -2.277], [-3.188, 0.0, -2.277], [-4.783, 2.761, -2.277], [-6.377, 5.522, -2.277], [0.0, 0.0, -2.277], [-1.594, 2.761, -2.277], [-3.188, 5.522, -2.277], [-6.377, 0.0, -0.32], [-7.971, 2.761, -0.32], [-3.188, 0.0, -0.32], [-4.783, 2.761, -0.32], [-6.377, 5.522, -0.32], [0.0, 0.0, -0.32], [-1.594, 2.761, -0.32], [-3.188, 5.522, -0.32], [-7.971, -0.92, 0.32], [-1.594, 4.602, 0.32], [-4.783, -0.92, 0.32], [-6.377, 1.841, 0.32], [-7.971, 4.602, 0.32], [-3.188, 7.363, 0.32], [-3.188, 1.841, 0.32], [-4.783, 4.602, 0.32], [-7.971, -0.92, 2.277], [-1.594, 4.602, 2.277], [-4.783, -0.92, 2.277], [-6.377, 1.841, 2.277], [-7.971, 4.602, 2.277], [-3.188, 7.363, 2.277], [-3.188, 1.841, 2.277], [-4.783, 4.602, 2.277], [-6.377, 0.0, 2.917], [-7.971, 2.761, 2.917], [-3.188, 0.0, 2.917], [-4.783, 2.761, 2.917], [-6.377, 5.522, 2.917], [0.0, 0.0, 2.917], [-1.594, 2.761, 2.917], [-3.188, 5.522, 2.917], [-6.368, -0.004, 4.878], [-7.99, 2.771, 4.869], [-3.197, -0.039, 4.873], [-4.787, 2.772, 4.841], [-6.41, 5.517, 4.883], [-0.012, 0.019, 4.892], [-1.601, 2.759, 4.849], [-3.206, 5.544, 4.865], [-7.979, -0.89, 5.533], [-1.626, 4.599, 5.476], [-4.79, -0.941, 5.559], [-6.377, 1.851, 5.474], [-8.002, 4.605, 5.549], [-3.181, 7.374, 5.56], [-3.201, 1.818, 5.448], [-4.799, 4.61, 5.492], [-6.394, 5.42, 8.175], [-4.803, 4.614, 7.42], [-3.232, 5.518, 8.103], [-4.79, -0.984, 7.566], [-1.67, 4.601, 7.402], [-8.037, 4.586, 7.542], [-8.036, 2.682, 8.029], [-3.15, 7.393, 7.56], [-7.979, -0.82, 7.492], [-6.333, 0.069, 8.139], [-1.575, 8.412, 8.208], [-3.191, 0.002, 8.131], [-1.7, 2.779, 8.126], [-6.379, 1.869, 7.399], [-4.736, 2.767, 8.085], [-3.219, 1.775, 7.344], [-0.064, 4.81, 9.915], [-3.02, 0.216, 10.042], [-3.397, 5.136, 10.001], [-5.89, 0.59, 10.028], [0.265, 0.977, 10.091], [-6.456, 4.82, 10.084], [-6.15, 2.632, 10.457], [-3.155, 2.676, 10.239], [-1.671, 7.0, 10.826], [-1.66, 4.981, 10.994], [-7.489, -0.127, 11.1], [-3.026, 8.484, 11.205], [-7.97, 5.215, 11.372], [-4.813, 5.0, 11.329], [-4.448, 0.428, 11.46], [-1.681, 2.714, 12.241], [-4.138, 2.841, 12.436], [-6.74, 2.993, 12.763], [-4.667, 6.967, 12.75], [-5.946, -1.061, 12.798], [-2.006, 6.75, 12.714], [-1.839, 9.103, 13.392], [-3.458, 5.012, 13.594], [-2.816, 0.952, 13.541], [-0.902, 4.744, 13.462], [-6.258, 5.382, 13.554], [-5.383, 1.254, 13.747], [-7.48, 0.141, 14.402], [-8.265, 4.266, 14.467], [-5.21, 3.525, 14.715], [-2.351, 3.121, 14.7], [-3.151, 7.356, 14.759], [-4.454, -0.676, 14.814], [-1.903, 5.401, 15.696], [-1.122, 1.275, 15.732], [-4.701, 5.728, 15.801], [-3.961, 1.581, 15.834], [-8.098, 6.451, 15.527], [-7.207, 2.303, 15.511], [-1.552, 7.632, 16.807], [-0.742, 3.498, 16.782], [-4.349, 8.021, 16.908], [-3.509, 3.87, 16.854], [-6.032, 0.384, 16.614], [-6.769, 4.546, 16.598], [-2.455, 1.968, 17.906], [-3.249, 6.092, 17.913], [-5.474, 2.573, 17.696], [-6.294, 6.712, 17.729], [-0.351, 5.72, 17.799], [0.417, 1.576, 17.83], [-1.961, 4.179, 18.934], [-2.793, 8.318, 18.976], [-5.18, 4.78, 18.718], [-4.41, 0.639, 18.76], [-7.917, 5.169, 18.847], [-7.135, 1.039, 18.846], [-1.571, 6.424, 20.009], [-0.784, 2.3, 20.053], [-4.765, 7.033, 19.81], [-3.981, 2.899, 19.829], [-5.991, -0.897, 19.971], [-6.774, 3.253, 19.97], [-2.699, 1.016, 20.881], [-3.459, 5.067, 20.9], [-5.569, 1.334, 20.95], [-6.347, 5.451, 20.946], [-0.495, 4.518, 21.072], [-1.291, 8.631, 21.044]]}}], "notes_on_the_results": {"notes": ["in cell 1 the two interfaces together hold much more N than the semiconductor's formula gives, as the search could add and remove atoms; a real contact with less N to draw on could have another barrier", "the search could add or remove atoms at the chemical potentials given, as if from a reservoir, and the interface energy includes what that gained; had the two crystals been their only source, with pure elements left over, the same cells would give 1.87 J/m², or less if those elements reacted in turn"]}, "run_times": ["structure search with the learned potential PET-MAD, 2 runs (194 to 217 atoms): 1,183 to 1,282 s each on 16 vCPUs (AMD EPYC).", "r²SCAN relaxation in our DFT code (217 atoms): 389 s on 16 vCPUs (AMD EPYC).", "r²SCAN single point in our DFT code (217 atoms): 1,004 s on 60 vCPUs (Intel Xeon)."]}